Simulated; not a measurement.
{"formula": "Sc", "space_group": "P6_3/mmc", "property": "the elastic constants, and the bulk, shear and Young's moduli", "method": {"name": "small strains, starting from the crystal as relaxed in vdW-DF3-opt2", "program": "VASP 6.6.1", "run_in": "vdW-DF3-opt2", "as_run": ["VASP strained the relaxed crystal, in vdW-DF3-opt2."], "in_general": "The cell is strained slightly along each independent direction, its atoms are relaxed, and the elastic constants are read from the stresses, in the ground state's own method and magnetic order. The moduli are Hill's means for a dense polycrystal at 0 K. They say how a perfect crystal gives at first, and nothing of when it yields or breaks. Our DFT code, VASP or ABINIT gives the forces and stresses, and our own scripts fit the constants to them. Outside our DFT code they also relax the atoms, and they correct VASP's stress for its cutoff."}, "notes": ["VASP strained the relaxed crystal, in vdW-DF3-opt2."], "values": {"bulk_modulus_in_GPa": 57, "shear_modulus_in_GPa": 34, "Young's_modulus_in_GPa": 85}, "structure": {"cell": {"a": 3.284, "c": 5.085}, "sites": [["Sc", "2c", "1/3", "2/3", 0.25]], "relaxed_in": "vdW-DF3-opt2", "starting_structure": "a measured one from the Crystallography Open Database"}, "notes_on_the_results": {"notes": ["Elastic constants in GPa (atoms relaxed under strains of about 2%, x along a and y in the plane of a and b): C₁₁ = 106, C₁₂ = 38.9, C₁₃ = 30.1, C₃₃ = 106, C₄₄ = 31.6.", "A polycrystal, by Hill's mean: bulk modulus 57.3 GPa, shear modulus 33.8 GPa, Young's modulus 84.8 GPa, Poisson's ratio 0.25."]}, "run_times": {"this_calculation": ["The learned potential PET-OMat, finite-difference Hessian to precondition DFT's relaxation, 4 runs (2 atoms): 1 to 9 s each on 4 vCPUs (AMD EPYC), summing to 20 s.", "VASP, vdW-DF3-opt2 relaxation in a fixed cell for the elastic constants, 4 runs (2 atoms, 10,000 k-points): from 30 s (1 step) to 9.3 min (3 steps) on 16 vCPUs, summing to 15 min.", "Together these used 4.1 vCPU-hours."]}}